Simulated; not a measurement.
{"formula": "Cs2Al2O(AsO4)2", "space_group": "P-1", "property": "Seebeck coefficient against doping and temperature", "of": {"carriers": "holes"}, "method": {"name": "Boltzmann equation at a constant relaxation time, on r²SCAN's bands with spin–orbit coupling", "program": "The DFT code and BoltzTraP2 26.3.1", "known_error": "In our only tests with gaps over 1 eV in r²SCAN, on three oxides and TiCoSb, whose gaps reach 2.2 eV, it fell short of all 14 measured coefficients, typically by a third."}, "notes": ["BoltzTraP2 interpolated the bands from 170 k-points that symmetry leaves distinct, and misses further points near the edges by about 1 meV.", "Each mass is that of one parabolic band with as many holes and the same conductivity or Seebeck coefficient.", "The values without an axis are for grains of all orientations side by side. In so low a symmetry the axes are the conductivity's principal ones, which are found anew at each doping and temperature.", "While one sign of carrier conducts, the coefficient depends on how the relaxation time changes with energy, and not on its length. The second set of values has scattering in proportion to the density of states, which in doped crystals missed measurements by more, nearly always falling short, and sometimes had the wrong sign.", "Doping only moves the Fermi level in the static crystal's bands, which is crude at 10²¹ per cm³. Phonon drag and polarons are left out, and whether the crystal can be so doped or so heated isn't calculated.", "The remaining notes are on the crystal's structure and ground state.", "The gap in r²SCAN is typically 20 to 30% too narrow, by our tests."], "caution": "Some of these results are doubtful; see the notes after them.", "values": {"net_doping_per_cm3": [1e+18, 1e+19, 1e+20, 1e+21], "seebeck_coefficient_microvolt_per_K": {"300 K": [776, 577, 379, 180], "600 K": [838, 639, 441, 243], "900 K": [877, 678, 480, 282]}, "seebeck_coefficient_with_scattering_by_density_of_states_microvolt_per_K": {"300 K": [751, 552, 354, 158], "600 K": [820, 622, 424, 227], "900 K": [871, 672, 474, 278]}, "seebeck_coefficient_by_axis_microvolt_per_K": {"best conducting": {"300 K": [769, 571, 372, 170], "600 K": [823, 625, 426, 228], "900 K": [863, 664, 466, 268]}, "second": {"300 K": [771, 573, 374, 176], "600 K": [837, 639, 440, 244], "900 K": [881, 683, 485, 288]}, "third": {"300 K": [806, 608, 410, 219], "600 K": [871, 672, 474, 276], "900 K": [896, 698, 499, 300]}}, "conductivity_over_relaxation_time_1e18_per_ohm_m_s": {"300 K": [0.0021, 0.021, 0.21, 1.9], "600 K": [0.0012, 0.012, 0.12, 1.2], "900 K": [0.0009, 0.009, 0.09, 0.86]}, "conductivity_over_relaxation_time_by_axis_1e18_per_ohm_m_s": {"best conducting": {"300 K": [0.0032, 0.032, 0.32, 2.9], "600 K": [0.0018, 0.018, 0.17, 1.6], "900 K": [0.0012, 0.012, 0.12, 1.1]}, "second": {"300 K": [0.002, 0.02, 0.2, 1.8], "600 K": [0.0012, 0.012, 0.12, 1.1], "900 K": [0.00087, 0.0087, 0.086, 0.83]}, "third": {"300 K": [0.00098, 0.0098, 0.097, 0.92], "600 K": [0.00078, 0.0078, 0.077, 0.75], "900 K": [0.00064, 0.0064, 0.064, 0.63]}}, "fermi_level_below_the_valence_band_top_eV": {"300 K": [-0.19, -0.13, -0.07, 0.0], "600 K": [-0.42, -0.3, -0.18, -0.06], "900 K": [-0.68, -0.5, -0.32, -0.13]}, "conductivity_mass_in_electron_masses": {"300 K": [14, 14, 14, 15], "600 K": [23, 23, 23, 24], "900 K": [31, 31, 31, 33]}, "seebeck_mass_in_electron_masses": {"300 K": [8.9, 8.9, 8.8, 8.1], "600 K": [7.2, 7.2, 7.2, 6.9], "900 K": [6.5, 6.5, 6.5, 6.3]}, "highest_power_factor_over_relaxation_time_1e10_W_per_m_K2_s": {"300 K": 6.1, "600 K": 6.8, "900 K": 6.9}, "doping_at_that_power_factor_per_cm3": {"300 K": 9e+20, "600 K": 1e+21, "900 K": 1e+21}, "seebeck_coefficient_at_that_power_factor_microvolt_per_K": {"300 K": 193, "600 K": 243, "900 K": 282}, "gap_of_these_bands_eV": 4.79}, "structure": {"cell": {"a": 5.028, "b": 7.25, "c": 8.212, "alpha": 95.26, "beta": 107.07, "gamma": 108.25}, "sites": [["Cs", "2i", 0.2141, 0.801, 0.6538], ["Al", "2i", 0.1659, 0.2329, 0.9751], ["As", "2i", 0.375, 0.6481, 0.2253], ["O", "1a", 0, 0, 0], ["O", "2i", 0.0431, 0.6805, 0.1926], ["O", "2i", 0.2887, 0.3984, 0.1777], ["O", "2i", 0.4017, 0.2492, 0.5745], ["O", "2i", 0.5075, 0.7516, 0.0736]], "relaxed_in": "r²SCAN", "starting_structure": "a calculated one from the Materials Cloud three-dimensional crystals database, as copied in the data set Massive Atomic Diversity"}, "ground_state": {"method": "r²SCAN", "program": "dft", "energy_above_hull_meV_per_atom": 0, "magnetic_order": "none"}, "notes_on_the_results": {"notes": ["The holes are so heavy that they may hop rather than move in bands, which the calculation assumes.", "The bands have a gap of 4.79 eV, against a gap of 4.79 eV without spin–orbit coupling.", "Within 0.3 eV of their top, the valence bands have maxima at the zone-boundary point k = (−0.5, 0.5, 0.5) (one valley), at the zone-boundary point k = (0.5, 0, 0) (one valley, 0.07 eV lower), at the zone-boundary point k = (0.5, 0, −0.5) (one valley, 0.14 eV lower), at the zone-boundary point k = (0.5, 0, −0.5) (one valley, 0.17 eV lower) and further off at other points. Here k is in the reciprocal axes of the conventional cell. Valleys with a barrier of under 15 meV between them count as one.", "The highest power factor is sought among the dopings of 10¹⁷ to 10²¹ per cm³ that give the coefficient the carriers' own sign, and leave the Fermi level within 0.5 eV of the gap. At 600 and 900 K it is still rising at one of those limits."]}, "run_times": {"this_property": ["r²SCAN+SOC single point with band energies, 3 runs (15 atoms, 45 k-points): from 21 s (bands at 32 k-points) to 38 s (bands at 93 k-points) on 16 vCPUs (AMD EPYC), summing to 94 s.", "BoltzTraP2, band interpolation and Boltzmann transport (15 atoms, 10 bands, 170 irreducible k-points): 8 s on 4 vCPUs (AMD EPYC).", "BoltzTraP2, band interpolation and search for valleys (15 atoms, 10 bands, 170 irreducible k-points): 5 s on 4 vCPUs (AMD EPYC).", "Together these used 26 vCPU-minutes."]}}